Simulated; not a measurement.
{"formula": "TaW", "space_group": "Fd-3m", "property": "optical response and colour of a metal", "method": {"name": "r²SCAN", "program": "dft", "known_error": "In our tests on 21 metals, its reflectance near 633 nm missed the measured one by 4 percentage points in the median, but by 19 to 28 in copper, TiN and AuAl₂, and in an earlier test by 38 in VN."}, "notes": ["The spectrum is that of independent particles, without local fields or spin–orbit coupling. The free electrons' damping isn't calculated, but taken as 0.1 eV. The transitions between bands are smeared by 0.1 eV, and their lifetimes, which would smooth peaks and dips, are left out.", "A reflectance is a flat surface's at normal incidence, and the colour is that of its mirror reflection in daylight. They and ε are means over polarisations. The film is free-standing and has that mean ε, and the sunlight is AM1.5G. The sphere is far smaller than the wavelength, and a value for a range is a mean over photon energy. The dip is the lowest clear local minimum from 390 to 750 nm, and its place is only rough.", "The lowest plasmon is taken as the first energy at which ε₁ rises through zero with an ε₂ under 2, or under 5 if that zero is sharp. The strongest peak of energy loss can lie far higher. Over 8 eV ε₁ often grazes zero, so the plasmon can be many eV wide, and another zero could have counted. Its energy hasn't been tested against measurement."], "structure": {"origin_choice": 2, "cell": {"a": 6.449}, "sites": [["Ta", "8a", 0.125, 0.125, 0.125], ["W", "8b", 0.375, 0.375, 0.375]], "relaxed_in": "r²SCAN", "starting_structure": "an ordered model of a disordered alloy, made by putting other elements into a structure from the Materials Project or the Crystallography Open Database and relaxing it with the learned potential PET-OMat"}, "values": {"unscreened_plasma_energy_of_free_electrons_eV": 7.86, "lowest_plasmon_eV": 22.76, "interband_onset_eV": null, "reflectance_percent": {"450 nm": 52, "550 nm": 54, "633 nm": 56, "650 nm": 56}, "permittivity_at_633_nm": {"ε1": -0.65, "ε2": 22}, "dip_in_reflectance": {"wavelength_nm": 390, "reflectance_percent": 49}, "interband_ε2": {"0.5 eV": 44, "0.75 eV": 19, "1 eV": 11, "1.25 eV": 15, "1.5 eV": 20, "2 eV": 21, "3 eV": 17, "5 eV": 15}, "plasmonic_quality_−ε1/ε2_at_633_nm": 0.03, "colour_CIELAB": {"L*": 79, "a*": 0, "b*": 2, "C*": 2}, "sunlight_absorbed_by_an_opaque_piece_percent": 36, "daylight_through_a_10_nm_film_percent": 21, "absorption_of_a_small_sphere_in_water_um2_per_um3": {"400 to 700 nm": 13, "700 to 1350 nm": 5.4}, "mean_interband_ε2_from_800_to_2500_nm": 20}, "ground_state": {"method": "r²SCAN", "program": "dft", "energy_above_hull_meV_per_atom": 39, "magnetic_order": "none"}, "notes_on_the_results": {"notes": ["The DFT code found the electrons' ground state again for the spectrum, with its own PAW datasets, at the structure that an earlier build had relaxed. Since the spectrum nears the absorption edge of a shell in those datasets' cores, the DFT code then generated new datasets on the fly, with more valence electrons, and repeated the SCF. The spectrum is from those. The spectrum's ε₁ includes, at each photon energy, the part from the empty bands above those that are summed, and from the atoms' cores where their datasets allow that.", "The mean ε₁ first rises through zero at 2.08 eV, but with an ε₂ of 22 that is too damped to count as a plasmon. The lowest zero that is sharp, or has little loss, is the plasmon at 22.76 eV.", "Up to 8 eV, the mean ε₂ of the transitions between bands has local peaks of 49 at 0.6 eV, 22 at 1.8 eV and 22 at 5.8 eV. It is already over 1 at 0.3 eV, the lowest energy that is looked at, so no onset is given. A clear window, in which it stays under 1 just above the plasmon, is looked for only where the plasmon lies under 5 eV.", "Between 0.5 and 5 eV, a small sphere of it in water absorbs with its most prominent peak at 4.40 eV, where its cross-section for each volume is 37 μm² per μm³ and ε is 0.37 + 11i. The sphere's plasmon needs ε₁ near −3.5 and a small ε₂.", "The remaining notes are on the crystal's structure and ground state.", "The crystal lies 39 meV per atom above another structure of this formula, one from OQMD in space group Imma."]}, "run_times": {"this_property": ["r²SCAN single point with independent-particle optics (4 atoms, 1,024 k-points, 42 empty bands, k·p interpolation between the k-points): 49 s on 16 vCPUs (Intel Xeon)."]}}